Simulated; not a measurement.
{"formula": "CaSiF6·2H2O", "space_group": "P2_1/c", "property": "band gap under pressure", "method": {"name": "r²SCAN, from cells of slightly less and more volume with the shape and atoms relaxed, at 0 K", "program": "dft", "known_error": "In our tests of r²SCAN on nine mostly stiff crystals without moments, the gap's dE/d ln V was on average 1.0 eV from the measured one and its dE/dP 7 meV per GPa, though a soft crystal's error per GPa can be many times that."}, "notes": ["The remaining notes are on the crystal's structure and ground state.", "The gap in r²SCAN is typically 20 to 30% too narrow, by our tests."], "structure": {"cell": {"a": 5.68, "b": 9.107, "c": 11.133, "beta": 111.25}, "sites": [["Ca", "4e", 0.2065, 0.1864, 0.0467], ["H", "4e", 0.2322, 0.5978, 0.6762], ["H", "4e", 0.3347, 0.6469, 0.5707], ["H", "4e", 0.3413, 0.6406, 0.9511], ["H", "4e", 0.4721, 0.13, 0.4072], ["Si", "4e", 0.1357, 0.5379, 0.2345], ["O", "4e", 0.2126, 0.5816, 0.5868], ["O", "4e", 0.4754, 0.6931, 0.018], ["F", "4e", 0.0073, 0.6563, 0.3121], ["F", "4e", 0.0274, 0.6408, 0.1001], ["F", "4e", 0.1433, 0.5549, 0.8156], ["F", "4e", 0.2458, 0.0647, 0.8701], ["F", "4e", 0.2629, 0.0835, 0.6604], ["F", "4e", 0.4082, 0.6379, 0.2843]], "relaxed_in": "r²SCAN", "starting_structure": "a calculated one from the Materials Project"}, "values": {"gap_slope_with_pressure_meV_per_GPa": 74.8, "gap_slope_with_log_volume_eV": -3.26, "least_direct_gap_slope_with_log_volume_eV": -3.13, "hydrostatic_bulk_modulus_GPa": 43.6}, "ground_state": {"method": "r²SCAN", "program": "dft", "energy_above_hull_meV_per_atom": 0, "band_gap_eV": 7.6, "magnetic_order": "none"}, "notes_on_the_results": {"notes": ["With 2% less and more volume (steps of 0.02 in ln V), and the shape and atoms relaxed, the pressure changes by +0.91 and −0.84 GPa, which is a bulk modulus of 43.6 GPa. Each 1% of volume changes a by 0.40%, b by 0.26% and c by 0.38%, and the angles too.", "The r²SCAN gap changes by +68 meV when squeezed and by −63 meV when stretched, so dE/d ln V is −3.26 eV and dE/dP is 74.8 meV per GPa.", "The least direct gap changes by +66 meV when squeezed and by −60 meV when stretched, so its dE/d ln V is −3.13 eV and its dE/dP is 71.8 meV per GPa."]}, "run_times": {"this_property": ["r²SCAN relaxation in a fixed cell, 9 runs (56 atoms, 72 k-points): from 30 s (2 steps) to 55 s (6 steps) on 16 vCPUs (AMD EPYC), summing to 6.7 min.", "r²SCAN single point with band energies, 3 runs (56 atoms, 16 k-points, bands at 30 k-points): 16 to 18 s each on 16 vCPUs (AMD EPYC), summing to 51 s.", "Together these used 2.0 vCPU-hours."]}}